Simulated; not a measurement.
{"formula": "Ti4CrC5", "space_group": "R-3m", "property": "magnetocrystalline anisotropy and orbital moments", "method": {"name": "r²SCAN with spin–orbit coupling, in the projected form, by second variation, summed by tetrahedra", "program": "dft", "known_error": "On 20 ferromagnetic metals in our tests, given their measured structures and orders, it had the measured easy direction for 16 and the anisotropy constant within a factor of two for 10, but another order can reverse its sign. r²SCAN has no unique form for spins that can tilt. On 60 random magnets with small cells, in the DFT code but with smearing, older PAW data and coarser k-meshes, the spin–orbit part in its multicollinear form, which we trust less, differed from the projected form's by a median of 21%, and had the other sign for 6. In the projected form, second variation came within 10% of self-consistent runs for 56 of the 58 of those that had both."}, "notes": ["The anisotropy is for 0 K, and includes the dipolar energy. We haven't tested the orbital moments against measurements.", "An element's sites are numbered as they come in the structure.", "The remaining notes are on the crystal's structure and ground state.", "r²SCAN puts the magnetic metals Cr, Fe and Co too low in energy beside many of their compounds, so one that has been made can seem unstable, most of all where that element is among its competing phases.", "r²SCAN can give a metal moments that are too large, or that the real one lacks, and can choose the wrong order."], "caution": "The crystal's structure or ground state is in some doubt; see the notes after the results.", "structure": {"cell": {"a": 3.04, "c": 36.906}, "sites": [["Ti", "6c", 0, 0, 0.2005], ["Ti", "6c", 0, 0, 0.3983], ["Cr", "3a", 0, 0, 0], ["C", "3b", 0, 0, 0.5], ["C", "6c", 0, 0, 0.0985], ["C", "6c", 0, 0, 0.3027]], "relaxed_in": "r²SCAN", "starting_structure": "a calculated one from the Materials Project"}, "values": {"anisotropy_constant_MJ_per_m3": 0.19, "anisotropy_energy_meV_per_magnetic_atom": 0.12, "easy_axis": "c", "direction_is_clear_of_the_k_point_error": true, "orbital_moments_μB": {"spins along c": {"Cr": -0.033}, "spins along a": {"Cr": -0.016}}}, "ground_state": {"method": "r²SCAN", "program": "dft", "energy_above_hull_meV_per_atom": 30, "magnetic_order": "antiferromagnetic", "kind_of_order_is_decided_in_this_method": false}, "notes_on_the_results": {"notes": ["In the calculated order, spins are parallel out to 12.16 Å, and opposed in all of the Cr–Cr pairs at 12.43 Å and in all at 12.79 Å. The real crystal's pattern can be another.", "Spin–orbit coupling is added to the collinear state by second variation. In r²SCAN the spin moments within atomic spheres are Cr ±1.75, C3 ±0.15 μB.", "The easy axis is c. Spins at right angles to it, along a, cost 0.117 meV per magnetic atom more, so K = 0.190 MJ/m³, to within about 0.003 from the k-points and how they are summed.", "In meV per magnetic atom, the energy along a less that along c is made of +0.164 from spin–orbit coupling in second variation with smearing, +0.004 from removing the smearing and −0.051 from the dipolar fields between the atoms (without a sample's shape). Half the change in each element's spin–orbit energy is Ti −0.002, Cr +0.165, C +0.001. That splits what two elements cause together equally between them, and would add up to the first part if second order were exact.", "Orbital moments are means over a site's atoms, projected on orthogonalised (Löwdin) atomic orbitals, in second variation, and positive where parallel to the atom's spin.", "The dipolar part is summed over the spin density of the run without spin–orbit coupling. It leaves out each atom's field on itself, taking an atom to be all the points that lie nearest to it. With touching spheres as the atoms, it would be −0.049 meV per magnetic atom, in place of −0.051.", "In its projected form, r²SCAN sees the spin density only along the direction that is being tested, so a tilt of the spins away from that direction has no exchange field.", "The finest k-mesh has 2,048 points. The directions' energies are summed on it by tetrahedra, which have no smearing but converge more slowly with the k-mesh. The density, the spin and orbital moments and the elements' shares have a Gaussian smearing of 0.1 eV. The PAW data and the cutoff, of 528 eV, are the defaults of the DFT code.", "The remaining notes are on the crystal's structure and ground state.", "The magnetic order is undecided, since the lowest states are too close to rank with confidence."]}, "run_times": {"this_property": ["r²SCAN single point (20 atoms, 256 k-points, spin-polarised): 16 s on 4 vCPUs (Intel Xeon).", "NumPy and SciPy, dipolar sum over the spin density: 8 s on 4 vCPUs (Intel Xeon).", "r²SCAN single point with force-theorem magnetic anisotropy, continued from the converged state, 2 runs (20 atoms, 256 k-points, spin-polarised): 53 s and 4.2 min (2,048-point k-mesh for the non-self-consistent bands) on 4 vCPUs (Intel Xeon).", "Together these used 22 vCPU-minutes."]}}